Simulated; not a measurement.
{"material": "amorphous Ga₄₅Sn₃₅Zn₂₀ oxide", "nominal_atomic_percent": {"Ga": 17.48, "O": 61.17, "Sn": 13.59, "Zn": 7.77}, "how_its_cells_were_made": "The learned potential PET-MAD-S 1.6 cooled 6 melts of about 103 atoms (starting temperature 3300 to 3600 K) at 72 to 79 K/ps, with its pressure corrected to DFT's, to 45% of their starting temperature, and then to 300 K in a few ps. VASP, in r²SCAN+rVV10 without spin, then relaxed each glass's atoms and volume at 0 K. Springs kept the hot anions from pairing. So fast a quench leaves more disorder than a real glass has, and the composition may really crystallise or unmix.", "cell": "Number 2 of 6. One cell's values scatter about the glass's.", "atoms_in_the_cell": {"Ga": 18, "O": 63, "Sn": 14, "Zn": 8}, "structure": {"method": "A learned potential's quench, last relaxed in r²SCAN+rVV10 by our DFT code.", "cubic_cell_side_angstrom": 10.7, "positions_angstrom": {"Ga": [[2.99, 3.72, 9.45], [2.62, 7.01, 10.31], [1.28, 7.88, 5.63], [2.65, 3.3, 5.06], [0.03, 0.6, 2.55], [7.16, 7.95, 0.22], [8.76, 2.83, 8.62], [3.25, 0.34, 3.72], [3.49, 5.78, 6.68], [8.07, 3.12, 0.78], [10.08, 7.25, 0.19], [8.16, 0.25, 7.22], [4.47, 8.58, 5.56], [5.52, 7.45, 8.15], [8.38, 8.39, 5.67], [9.75, 5.8, 5.51], [3.3, 3.17, 2.04], [5.36, 5.48, 0.9]], "O": [[4.19, 10.45, 5.22], [6.34, 10.13, 3.06], [5.51, 3.11, 6.43], [4.64, 7.52, 4.03], [6.9, 2.08, 4.26], [8.52, 7.02, 1.2], [8.31, 2.12, 6.83], [5.87, 7.2, 1.33], [6.93, 7.13, 9.28], [1.9, 5.27, 10.11], [4.79, 0.3, 10.31], [2.62, 2.79, 0.4], [6.76, 4.79, 4.09], [0.37, 7.79, 1.65], [1.35, 10.45, 9.14], [6.94, 4.58, 1.31], [7.85, 7.56, 3.79], [2.89, 1.96, 6.29], [0.88, 3.58, 5.0], [1.97, 7.57, 3.89], [0.12, 0.42, 0.66], [3.12, 2.18, 3.65], [4.08, 7.93, 9.28], [1.22, 7.43, 8.9], [9.61, 3.05, 10.38], [4.65, 4.84, 10.04], [1.14, 9.42, 6.68], [4.96, 2.14, 1.83], [3.14, 6.97, 1.5], [8.62, 0.82, 9.05], [9.05, 9.26, 7.37], [2.47, 4.66, 7.7], [1.99, 4.6, 2.72], [10.2, 8.49, 4.88], [1.47, 2.48, 8.94], [9.15, 4.09, 5.14], [3.5, 4.93, 5.04], [3.79, 10.08, 2.22], [10.69, 1.03, 6.74], [0.62, 2.4, 2.15], [9.22, 10.05, 2.41], [9.85, 1.21, 4.11], [5.9, 8.41, 6.66], [5.11, 5.74, 7.52], [7.06, 2.87, 9.73], [7.01, 9.79, 0.27], [4.33, 2.61, 8.62], [7.52, 4.43, 7.67], [3.09, 7.54, 6.35], [8.43, 6.7, 6.4], [10.15, 3.96, 7.8], [0.55, 6.3, 6.44], [9.1, 4.01, 2.2], [1.48, 10.32, 3.35], [4.48, 4.69, 2.35], [2.26, 8.88, 0.17], [9.59, 8.81, 10.03], [6.3, 0.38, 7.63], [7.59, 1.45, 1.54], [3.51, 10.68, 7.8], [10.02, 5.95, 3.65], [9.78, 6.01, 9.54], [8.0, 10.22, 5.36]], "Sn": [[5.75, 4.01, 8.5], [3.38, 9.83, 9.58], [0.12, 4.04, 3.22], [7.31, 3.53, 5.65], [2.13, 8.69, 2.15], [0.69, 2.21, 0.09], [0.06, 9.04, 8.42], [8.06, 5.7, 2.8], [3.3, 6.08, 3.34], [1.71, 0.97, 7.6], [0.69, 5.44, 8.4], [4.75, 1.26, 6.82], [5.6, 0.29, 1.44], [7.97, 0.54, 3.56]], "Zn": [[6.14, 8.18, 3.07], [8.96, 10.5, 0.22], [10.24, 2.79, 6.17], [10.48, 10.4, 5.32], [8.3, 6.17, 8.27], [9.68, 8.21, 2.99], [6.05, 3.3, 2.93], [6.62, 0.83, 9.5]]}}, "density": {"method": "The volume that VASP's r²SCAN+rVV10 gave after the learned potential's quench.", "known_error": "It was 4% from the measured density (root mean square) in 45 oxide glasses and dense films.", "g_per_cm3": 6.03}, "thermal_conductivity": {"method": "Calculated by the harmonic theory of Allen and Feldman, in r²SCAN+rVV10 without spin, by our plane-wave PAW DFT code. That relaxed the cell's atoms again at its volume, to 0.003 eV/Å, and found its force constants by perturbation theory, at 500 eV and Γ. They were interpolated to 4×4×4 wavevectors, with the long-ranged forces of the Born charges. A mode's diffusivity sums its couplings to the others by the heat flux, and we gave that sum's delta function a Gaussian's standard deviation of 1 meV, which is four spacings of the lower half of the modes. The modes have Bose–Einstein statistics, and the structure is frozen at every temperature. Anharmonicity, the long free paths of sound waves, any electrons' heat and a film's interfaces are left out.", "known_error": "It usually reads low, and it failed its check on films. For about 55 bulk oxide glasses at room temperature, it gave a median 0.8 of the measured value, and 0.65 to 1.1 for eight in ten. About a quarter of those were measured as diffusivities, which we multiplied by our own heat capacities. For 19 oxide and nitride films the median was 0.8 too, but that range was 0.5 to 1.6, and it predicted the changes between one laboratory's films no better than assuming none. In–Zn and In–Ga–Zn oxides read 0.45 to 0.75, and no oxide of Hf or Zr could be checked. Other temperatures are nearly unchecked, and the cold values can be much lower still, as Si₃N₄'s was at 100 K.", "at_300_k_w_per_m_k": 0.866, "along_x_y_and_z_at_300_k_w_per_m_k": [0.823, 0.847, 0.928], "by_temperature_w_per_m_k": {"100 K": 0.457, "150 K": 0.619, "200 K": 0.731, "250 K": 0.81, "300 K": 0.866, "400 K": 0.935, "500 K": 0.973, "600 K": 0.996}}, "dielectric_response": {"method": "Perturbation theory in r²SCAN+rVV10 by our DFT code, on a shifted 2×2×2 mesh, with the ions' part from the harmonic modes at Γ. One soft mode can dominate that part in a cell.", "known_error": "These weren't themselves checked against measurements. In 356 oxide cells both constants were a median 2% above those of a method in VASP, whose static constant erred by about 25% against measured oxides. That one was 1.6 to 1.8 times too high for five of nine films with much La or Zr, and only 0.4 to 0.6 of the four highest measured constants, those of Nb₂O₅, SrTa₂O₆, LaLuO₃ and a bismuth borate.", "electronic_dielectric_constant": 4.07, "static_dielectric_constant": 13.5, "mean_born_charges_e": {"Ga": 3.05, "O": -2.04, "Sn": 4.01, "Zn": 2.21}}, "run_times": ["r²SCAN+rVV10 relaxation, perturbation theory with a field and Allen–Feldman sums in our DFT code (103 atoms): 1,058 s on 16 vCPUs (AMD EPYC)."]}